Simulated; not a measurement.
{"formula": "LaMgPd", "space_group": "P-62m", "property": "Bader charges", "method": {"name": "r²SCAN, with Bader's analysis of the density", "program": "our DFT code", "known_error": "In our tests on over 100 crystals, our DFT code's and VASP's mean charges of an element differed by 0.01 e in the median, and by about 0.3 e at most, in perchlorates, where our DFT code's match a calculation with all the electrons."}, "notes": ["Sites are numbered by element in the order of the structure's list, and are given only where an element's atoms differ by 0.05 e or more.", "A Bader charge is not an oxidation state: in a salt it's usually smaller, and in an alloy it also counts how the atoms share the space.", "Our own script averages the atoms' charges, and gives any maximum of the density on a bond between two like atoms of a non-metal or metalloid to those atoms.", "Electrons between the atoms, as in an electride, count as an atom's unless the density has a maximum there."], "structure": {"cell": {"a": 7.764, "c": 4.145}, "sites": [["La", "3f", 0.4182, 0, 0], ["Mg", "3g", 0.7673, 0, 0.5], ["Pd", "1a", 0, 0, 0], ["Pd", "2d", "1/3", "2/3", 0.5]], "relaxed_in": "r²SCAN", "starting_structure": "a calculated one from the Materials Project"}, "values": {"mean_charges_e": {"La": 1.28, "Mg": 1.22, "Pd": -2.49}, "charges_of_unlike_sites_e": {"Pd1": -3.13, "Pd2": -2.17}, "mean_basin_volumes_Å3": {"La": 24.7, "Mg": 9.7, "Pd": 37.7}}, "ground_state": {"method": "r²SCAN", "program": "our DFT code", "energy_above_hull_meV_per_atom": 0, "magnetic_order": "none"}, "notes_on_the_results": {"notes": ["The remaining notes are on the crystal's structure and ground state.", "An estimate puts this formula's other structure higher. It rests on a stored DFT result in our DFT code's r²SCAN+rVV10, shifted by a fit to the scale of our DFT code's r²SCAN. Only the shift depends on a structure that a learned potential relaxed."]}, "run_times": {"this_property": ["Our DFT code, r²SCAN single point with Bader charges (9 atoms, 588 k-points): 33 s on 4 vCPUs (AMD EPYC)."]}}